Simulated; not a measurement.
{"formula": "Ca3MoO6", "space_group": "P2_1/c", "property": "Seebeck coefficient against doping and temperature", "of": {"carriers": "electrons"}, "method": {"name": "Boltzmann equation at a constant relaxation time, on r²SCAN's bands with spin–orbit coupling", "program": "The DFT code and BoltzTraP2 26.3.1", "known_error": "In our only tests with gaps over 1 eV in r²SCAN, on three oxides and TiCoSb, whose gaps reach 2.2 eV, it fell short of all 14 measured coefficients, typically by a third."}, "notes": ["BoltzTraP2 interpolated the bands from 209 k-points that symmetry leaves distinct, and misses further points near the edges by about 1 meV.", "Each mass is that of one parabolic band with as many electrons and the same conductivity or Seebeck coefficient.", "The values without an axis are for grains of all orientations side by side. In so low a symmetry the axes are the conductivity's principal ones, which are found anew at each doping and temperature.", "While one sign of carrier conducts, the coefficient depends on how the relaxation time changes with energy, and not on its length. The second set of values has scattering in proportion to the density of states, which in doped crystals missed measurements by more, nearly always falling short, and sometimes had the wrong sign.", "Doping only moves the Fermi level in the static crystal's bands, which is crude at 10²¹ per cm³. Phonon drag and polarons are left out, and whether the crystal can be so doped or so heated isn't calculated.", "The remaining notes are on the crystal's structure and ground state.", "The gap in r²SCAN is typically 20 to 30% too narrow, by our tests."], "caution": "Some of these results are doubtful; see the notes after them.", "values": {"net_doping_per_cm3": [1e+18, 1e+19, 1e+20, 1e+21], "seebeck_coefficient_microvolt_per_K": {"300 K": [-577, -382, -210, -98], "600 K": [-720, -522, -329, -159], "900 K": [-779, -581, -384, -195]}, "seebeck_coefficient_with_scattering_by_density_of_states_microvolt_per_K": {"300 K": [-474, -279, -103, -21], "600 K": [-600, -402, -212, -63], "900 K": [-678, -480, -285, -108]}, "seebeck_coefficient_by_axis_microvolt_per_K": {"best conducting": {"300 K": [-567, -372, -199, -94], "600 K": [-712, -514, -322, -158], "900 K": [-778, -580, -383, -196]}, "second": {"300 K": [-570, -374, -202, -106], "600 K": [-720, -523, -332, -165], "900 K": [-784, -586, -389, -198]}, "third": {"300 K": [-606, -411, -240, -93], "600 K": [-730, -531, -335, -152], "900 K": [-775, -577, -380, -189]}}, "conductivity_over_relaxation_time_1e18_per_ohm_m_s": {"300 K": [0.019, 0.19, 1.8, 14], "600 K": [0.014, 0.14, 1.3, 11], "900 K": [0.0099, 0.099, 0.98, 8.6]}, "conductivity_over_relaxation_time_by_axis_1e18_per_ohm_m_s": {"best conducting": {"300 K": [0.024, 0.24, 2.2, 15], "600 K": [0.016, 0.16, 1.5, 12], "900 K": [0.011, 0.11, 1.1, 9.7]}, "second": {"300 K": [0.02, 0.2, 1.9, 15], "600 K": [0.014, 0.14, 1.4, 12], "900 K": [0.01, 0.1, 1.0, 9.3]}, "third": {"300 K": [0.013, 0.13, 1.3, 12], "600 K": [0.011, 0.11, 1.1, 9.3], "900 K": [0.0081, 0.081, 0.8, 7.0]}}, "fermi_level_above_the_conduction_band_bottom_eV": {"300 K": [-0.1, -0.04, 0.03, 0.14], "600 K": [-0.29, -0.17, -0.04, 0.1], "900 K": [-0.51, -0.33, -0.15, 0.05]}, "conductivity_mass_in_electron_masses": {"300 K": [1.5, 1.5, 1.6, 2.0], "600 K": [2.0, 2.0, 2.1, 2.5], "900 K": [2.8, 2.8, 2.9, 3.3]}, "seebeck_mass_in_electron_masses": {"300 K": [1.9, 1.9, 2.3, 3.5], "600 K": [2.9, 2.9, 3.0, 3.3], "900 K": [3.1, 3.1, 3.1, 3.1]}, "highest_power_factor_over_relaxation_time_1e10_W_per_m_K2_s": {"300 K": 13, "600 K": 28, "900 K": 33}, "doping_at_that_power_factor_per_cm3": {"300 K": 9e+20, "600 K": 1e+21, "900 K": 1e+21}, "seebeck_coefficient_at_that_power_factor_microvolt_per_K": {"300 K": -104, "600 K": -159, "900 K": -195}, "gap_of_these_bands_eV": 2.77}, "structure": {"cell": {"a": 5.513, "b": 5.811, "c": 9.677, "beta": 124.51}, "sites": [["Ca", "2a", 0, 0, 0], ["Ca", "4e", 0.2262, 0.0601, 0.7433], ["Mo", "2d", 0.5, 0, 0.5], ["O", "4e", 0.1657, 0.1753, 0.4492], ["O", "4e", 0.2607, 0.725, 0.4279], ["O", "4e", 0.3914, 0.054, 0.2753]], "relaxed_in": "r²SCAN", "starting_structure": "a calculated one from the Alexandria database"}, "ground_state": {"method": "r²SCAN", "program": "dft", "energy_above_hull_meV_per_atom": 8, "magnetic_order": "none"}, "notes_on_the_results": {"notes": ["The bands have a gap of 2.77 eV, against a gap of 2.78 eV without spin–orbit coupling.", "Within 0.3 eV of their bottom, the conduction bands have minima at Γ (one valley), at the zone-boundary point k = (0.5, 0.5, −0.5) (one valley, 0.06 eV higher), at the zone-boundary point k = (0.5, 0.5, −0.5) (one valley, 0.10 eV higher), at Γ (one valley, 0.18 eV higher) and further off at other points. Here k is in the reciprocal axes of the conventional cell. Valleys with a barrier of under 15 meV between them count as one.", "The highest power factor is sought among the dopings of 10¹⁷ to 10²¹ per cm³ that give the coefficient the carriers' own sign, and leave the Fermi level within 0.5 eV of the gap. At 600 and 900 K it is still rising at one of those limits.", "The remaining notes are on the crystal's structure and ground state.", "The crystal lies 8 meV per atom above another structure of this formula, one from Alexandria in space group R-3."]}, "run_times": {"this_property": ["r²SCAN+SOC single point with band energies, 2 runs (20 atoms, 36 k-points): 21 s (bands at 48 k-points) and 75 s (bands at 201 k-points) on 16 vCPUs (AMD EPYC).", "BoltzTraP2, band interpolation and Boltzmann transport (20 atoms, 22 bands, 209 irreducible k-points): 6 s on 4 vCPUs (AMD EPYC).", "BoltzTraP2, band interpolation and search for valleys (20 atoms, 22 bands, 209 irreducible k-points): 2 s on 4 vCPUs (AMD EPYC).", "Together these used 26 vCPU-minutes."]}}